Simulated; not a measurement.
{"formula": "K2Al2Sb2O7", "space_group": "P-3m1", "property": "infrared spectrum", "method": {"name": "r²SCAN, from the harmonic vibrations at Γ and the Born charges", "program": "dft", "known_error": "In our tests of r²SCAN on 200 measured infrared and Raman lines of 41 crystals, half of the frequencies were within 1.6% and nine in ten within 7%, soft ones worst, but no intensity was compared with a measurement."}, "notes": ["By symmetry, the optical modes are 5A1g + 6Eg, seen in Raman spectra alone; 5A2u + 6Eu, seen in infrared spectra alone; and A1u + A2g, seen in neither.", "Only a few kinds of bond are examined in naming a mode's motion, so it may also stretch others.", "The lines are at their harmonic, transverse frequencies. Stability away from Γ wasn't calculated. Intensities are areas, averaged over directions and for a mole of the formula as it's written. A relative one has the largest as 100, and is null where symmetry forbids the line. Brackets give the direction of the field that is absorbed. Only the main shares of the kinetic energy are given.", "The values leave out spin–orbit coupling.", "The remaining notes are on the crystal's structure and ground state.", "The gap in r²SCAN is typically 20 to 30% too narrow, by our tests."], "values": {"infrared_active_lines": 11, "strongest_line_cm-1": 741, "its_intensity_km_per_mol": 4119, "total_intensity_km_per_mol": 6973, "highest_polar_longitudinal_frequency_cm-1": 1021, "lines": [{"frequency_cm-1": 49, "symmetry": "Eg", "relative_intensity": null, "raman_active": true, "kinetic_energy": "Sb 71%, O 19%"}, {"frequency_cm-1": 54, "symmetry": "A2g", "relative_intensity": null, "raman_active": false, "kinetic_energy": "O 100%", "motion": "turns Al₂O₇ groups"}, {"frequency_cm-1": 60, "symmetry": "A1u", "relative_intensity": null, "raman_active": false, "kinetic_energy": "O 100%", "motion": "bends Al₂O₇ groups"}, {"frequency_cm-1": 97, "symmetry": "Eu (⊥ c)", "relative_intensity": 0, "raman_active": false, "kinetic_energy": "K 64%, Sb 22%"}, {"frequency_cm-1": 111, "symmetry": "Eu (⊥ c)", "relative_intensity": 8, "raman_active": false, "kinetic_energy": "O 67%, K 20%"}, {"frequency_cm-1": 123, "symmetry": "A1g", "relative_intensity": null, "raman_active": true, "kinetic_energy": "K 46%, Sb 46%"}, {"frequency_cm-1": 123, "symmetry": "Eg", "relative_intensity": null, "raman_active": true, "kinetic_energy": "K 97%"}, {"frequency_cm-1": 136, "symmetry": "A1g", "relative_intensity": null, "raman_active": true, "kinetic_energy": "K 53%, Sb 38%"}, {"frequency_cm-1": 149, "symmetry": "A2u (∥ c)", "relative_intensity": 3, "raman_active": false, "kinetic_energy": "K 83%"}, {"frequency_cm-1": 228, "symmetry": "Eg", "relative_intensity": null, "raman_active": true, "kinetic_energy": "O 73%", "motion": "bends Al₂O₇ groups"}, {"frequency_cm-1": 229, "symmetry": "A2u (∥ c)", "relative_intensity": 0, "raman_active": false, "kinetic_energy": "Al 48%, Sb 32%, O 20%"}, {"frequency_cm-1": 258, "symmetry": "Eu (⊥ c)", "relative_intensity": 2, "raman_active": false, "kinetic_energy": "O 87%", "motion": "bends Al₂O₇ groups"}, {"frequency_cm-1": 351, "symmetry": "Eg", "relative_intensity": null, "raman_active": true, "kinetic_energy": "O 78%, Al 21%", "motion": "bends Al₂O₇ groups"}, {"frequency_cm-1": 371, "symmetry": "Eu (⊥ c)", "relative_intensity": 24, "raman_active": false, "kinetic_energy": "O 81%, Al 18%", "motion": "bends Al₂O₇ groups"}, {"frequency_cm-1": 428, "symmetry": "A1g", "relative_intensity": null, "raman_active": true, "kinetic_energy": "O 49%, Al 42%", "motion": "stretches Al–O symmetrically"}, {"frequency_cm-1": 525, "symmetry": "Eg", "relative_intensity": null, "raman_active": true, "kinetic_energy": "O 55%, Al 33%", "motion": "stretches Sb–O"}, {"frequency_cm-1": 536, "symmetry": "Eu (⊥ c)", "relative_intensity": 0, "raman_active": false, "kinetic_energy": "O 55%, Al 33%", "motion": "bends Al₂O₇ groups"}, {"frequency_cm-1": 537, "symmetry": "A2u (∥ c)", "relative_intensity": 20, "raman_active": false, "kinetic_energy": "O 75%, Al 15%"}, {"frequency_cm-1": 666, "symmetry": "A1g", "relative_intensity": null, "raman_active": true, "kinetic_energy": "Al 51%, O 44%"}, {"frequency_cm-1": 741, "symmetry": "Eu (⊥ c)", "relative_intensity": 100, "raman_active": false, "kinetic_energy": "O 73%, Al 25%", "motion": "stretches Al–O antisymmetrically"}, {"frequency_cm-1": 741, "symmetry": "Eg", "relative_intensity": null, "raman_active": true, "kinetic_energy": "O 73%, Al 26%", "motion": "stretches Al–O antisymmetrically"}, {"frequency_cm-1": 820, "symmetry": "A2u (∥ c)", "relative_intensity": 0, "raman_active": false, "kinetic_energy": "O 95%", "motion": "stretches Al–O symmetrically"}, {"frequency_cm-1": 834, "symmetry": "A1g", "relative_intensity": null, "raman_active": true, "kinetic_energy": "O 91%", "motion": "stretches Al–O symmetrically"}, {"frequency_cm-1": 1001, "symmetry": "A2u (∥ c)", "relative_intensity": 11, "raman_active": false, "kinetic_energy": "O 80%, Al 20%", "motion": "stretches Al–O antisymmetrically"}]}, "structure": {"cell": {"a": 5.654, "c": 8.046}, "sites": [["K", "2d", "1/3", "2/3", 0.4086], ["Al", "2c", 0, 0, 0.213], ["Sb", "2d", "1/3", "2/3", 0.8443], ["O", "1a", 0, 0, 0], ["O", "6i", 0.1686, 0.8314, 0.7086]], "relaxed_in": "r²SCAN", "starting_structure": "a measured one from the Crystallography Open Database"}, "ground_state": {"method": "r²SCAN", "program": "dft", "energy_above_hull_meV_per_atom": 0, "magnetic_order": "none"}, "notes_on_the_results": {"notes": ["The Born charges, as means over directions and each element's atoms, are 1.21 for K, 2.72 for Al, 2.36 for Sb and −1.80 for O. A line's dipole needn't follow from the mean Born charges, since their principal values run from 1.98 to 3.09 for Al and from −2.88 to −1.13 for O."]}, "run_times": {"this_property": ["r²SCAN DFPT Γ-point phonons, permittivity and Born charges with their ground state (13 atoms, 48 k-points, further k-points of its own for the field's response): 42 s on 4 vCPUs (AMD EPYC 9R45)."]}}